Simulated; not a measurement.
{"formula": "Y4Ru3Cu", "space_group": "P4/mmm", "property": "Bader charges", "method": {"name": "r²SCAN, with Bader's analysis of the density", "program": "our DFT code", "known_error": "In our tests on over 100 crystals, our DFT code's and VASP's mean charges of an element differed by 0.01 e in the median, and by about 0.3 e at most, in perchlorates, where our DFT code's match a calculation with all the electrons."}, "notes": ["Sites are numbered by element in the order of the structure's list, and are given only where an element's atoms differ by 0.05 e or more.", "A Bader charge is not an oxidation state: in a salt it's usually smaller, and in an alloy it also counts how the atoms share the space.", "Our own script averages the atoms' charges, and gives any maximum of the density on a bond between two like atoms of a non-metal or metalloid to those atoms.", "Electrons between the atoms, as in an electride, count as an atom's unless the density has a maximum there."], "structure": {"cell": {"a": 4.821, "c": 6.806}, "sites": [["Y", "4i", 0, 0.5, 0.2454], ["Ru", "1a", 0, 0, 0], ["Ru", "1b", 0, 0, 0.5], ["Ru", "1c", 0.5, 0.5, 0], ["Cu", "1d", 0.5, 0.5, 0.5]], "relaxed_in": "r²SCAN", "starting_structure": "a calculated one from the Alexandria database"}, "values": {"mean_charges_e": {"Y": 1.51, "Ru": -1.67, "Cu": -1.01}, "charges_of_unlike_sites_e": {"Ru1": -1.57, "Ru2": -1.74, "Ru3": -1.71}, "mean_basin_volumes_Å3": {"Y": 14.8, "Ru": 26.0, "Cu": 20.8}}, "ground_state": {"method": "r²SCAN", "program": "our DFT code", "energy_above_hull_meV_per_atom": 0, "magnetic_order": "none"}, "repeats": [{"of": "Bader's analysis", "report": ["The program critic2 divided VASP's r²SCAN density of our DFT code's structure among the atoms by Bader's method.", "Bader charges, in e, as each element's mean: Y +1.50, Ru −1.67 and Cu −0.98.", "Where an element's atoms differ, their charges by site are: Ru1 −1.56, Ru2 −1.74 and Ru3 −1.71."]}], "run_times": {"this_property": ["Our DFT code, r²SCAN single point with Bader charges (8 atoms, 500 k-points): 24 s on 4 vCPUs (AMD EPYC)."]}}